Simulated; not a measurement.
{"formula": "Na5W14O44", "space_group": "P-1", "property": "plasma frequency and Fermi velocity", "method": {"name": "r²SCAN+U (U = 3 eV on W)", "program": "The DFT code and BoltzTraP2 26.3.1", "known_error": "In our tests on 28 metals, its plasma frequencies missed the measured ones by 13% in the median and were mostly too high, most of all in the magnets Fe and FeSn, at 1.7 and 2.6 times the measured."}, "notes": ["BoltzTraP2 interpolated the bands from 391 irreducible k-points. The sums over the Fermi surface are at 300 K, without spin–orbit coupling. The plasma frequency is Drude's, unscreened. All electrons are taken to have one mean free path λ, which isn't calculated. Correlations that make electrons heavier are left out.", "These figures depend on the U, and this method can leave a real Mott insulator metallic.", "These are the figures of the magnetic order that is given, and can change much with that order.", "The remaining notes are on the crystal's structure and ground state.", "r²SCAN+U can choose the wrong magnetic order, or give one to a crystal that really has none."], "caution": "Some of these results are doubtful; see the notes after them.", "values": {"plasma_frequency_eV": 0.82, "rms_fermi_velocity_1e5_m_per_s": 2.92, "resistivity_times_mean_free_path_1e-16_ohm_m2": 216, "lowest_plasma_frequency_eV": 0.01, "highest_plasma_frequency_eV": 1.37, "resistivity_times_mean_free_path_along_best_axis_1e-16_ohm_m2": 77.8, "resistivity_times_mean_free_path_along_worst_axis_1e-16_ohm_m2": null, "spin_polarisation_of_current_percent": 100}, "structure": {"cell": {"a": 7.289, "b": 7.308, "c": 18.515, "alpha": 96.15, "beta": 90.67, "gamma": 119.62}, "sites": [["Na", "1a", 0, 0, 0], ["Na", "2i", 0.1883, 0.3434, 0.1612], ["Na", "2i", 0.3008, 0.058, 0.6128], ["W", "2i", 0.1895, 0.864, 0.1845], ["W", "2i", 0.2255, 0.4552, 0.3732], ["W", "2i", 0.213, 0.9561, 0.4014], ["W", "2i", 0.2783, 0.552, 0.5962], ["W", "2i", 0.2903, 0.1251, 0.8194], ["W", "2i", 0.3173, 0.6344, 0.8139], ["W", "2i", 0.3445, 0.6869, 0.0267], ["O", "2i", 0.0131, 0.05, 0.8482], ["O", "2i", 0.0227, 0.4163, 0.8271], ["O", "2i", 0.0598, 0.618, 0.6085], ["O", "2i", 0.0689, 0.26, 0.6089], ["O", "2i", 0.1503, 0.173, 0.3917], ["O", "2i", 0.1882, 0.9173, 0.2794], ["O", "2i", 0.1988, 0.4081, 0.2805], ["O", "2i", 0.208, 0.8198, 0.0651], ["O", "2i", 0.2172, 0.4245, 0.0469], ["O", "2i", 0.2327, 0.8394, 0.8264], ["O", "2i", 0.2425, 0.086, 0.7265], ["O", "2i", 0.2606, 0.5141, 0.5014], ["O", "2i", 0.249, 0.991, 0.4944], ["O", "2i", 0.2913, 0.5856, 0.7179], ["O", "2i", 0.3003, 0.7442, 0.3844], ["O", "2i", 0.3358, 0.6836, 0.9311], ["O", "2i", 0.3824, 0.1756, 0.9378], ["O", "2i", 0.3845, 0.4196, 0.8321], ["O", "2i", 0.3934, 0.1612, 0.1737], ["O", "2i", 0.405, 0.7978, 0.1814], ["O", "2i", 0.4861, 0.4681, 0.6111], ["O", "2i", 0.4884, 0.8363, 0.6127]], "relaxed_in": "r²SCAN+U (U = 3 eV on W)", "starting_structure": "a measured one from the Crystallography Open Database"}, "ground_state": {"method": "r²SCAN+U", "program": "dft", "energy_above_hull_meV_per_atom": 10, "magnetic_order": "ferromagnetic", "kind_of_order_is_decided_in_this_method": false}, "notes_on_the_results": {"notes": ["The plasma frequency is 1.37 eV along b, 0.39 at 4° from the normal to the bc plane and 0.01 normal to the ab plane, with a root mean square of 0.82.", "The resistivity times λ is 77.8 × 10⁻¹⁶ Ω m² along b, 953 at 4° from the normal to the bc plane and over 100000 normal to the ab plane, with a harmonic mean of 216. A product of over 999 isn't given as a value, since it is only rough, and the k-mesh's noise can make it far too low.", "The mean plasma frequency is 0.82 eV for the majority spin and 0.02 eV for the minority spin, which add in squares. In these sums the two spins have 0.04 and 0.00 states per eV and atom. With one relaxation time, the current's spin polarisation is 100%, in favour of the majority spin.", "A plasma frequency under 0.2 eV may be mostly the k-mesh's noise.", "Its free electrons move almost only along one direction. Such a metal often opens a gap by a Peierls distortion, which needs a larger cell or less symmetry than the relaxation allows.", "The remaining notes are on the crystal's structure and ground state.", "The magnetic order is undecided, since a rougher run with opposed spins, which are slight within the atomic spheres, ended near or below parallel spins and wasn't followed up.", "The ground state's Fermi level lies about 0.2 eV above a gap of about 2.7 eV, with 1 electron between them for every 63 atoms. A functional without exact exchange, or a high symmetry, can spread out a carrier that the real crystal traps.", "The crystal comes out as a metal with its U, which suits insulators: a U favours moments, and an order of charges or orbitals that would open a gap can be missed.", "Spin–orbit coupling takes the ground state's density of states at the Fermi level from 0.05 to 0.08 per eV per atom."]}, "run_times": {"this_property": ["r²SCAN+U single point with band energies, 5 runs (63 atoms, 140 k-points, spin-polarised): from 6.0 min (bands at 58 k-points) to 19 min (bands at 391 k-points) on 16 vCPUs, summing to 65 min.", "BoltzTraP2, band interpolation and Boltzmann transport, 3 runs (63 atoms, 12 bands): from 2 s (58 irreducible k-points) to 3 s (391 irreducible k-points) on 4 vCPUs (AMD EPYC), summing to 8 s.", "Together these used 17 vCPU-hours."]}}